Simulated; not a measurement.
{"formula": "CaIrO3", "space_group": "R-3c", "property": "Mössbauer parameters", "of": {"nucleus": "193Ir"}, "method": {"name": "r²SCAN", "program": "dft", "known_error": "These runs use the DFT code's usual PAW data, as the ground state did."}, "notes": ["The hyperfine field rests on the calculated magnetic order, leaves out its orbital and dipolar parts, which can be as large, and isn't given as a value. It has hardly been tested at this nucleus, and may be several times off.", "Spin–orbit coupling is left out, which can move the gradients at and beside Ir. In our tests it moved some heavy elements' by next to nothing, and Bi's in Bi₂Se₃ by over half.", "The gradients are those of the magnetic state, whose order, uneven filling of the orbitals or slight distortion can give a site a gradient or an asymmetry that the structure's symmetry forbids.", "The gradient at Ir depends on how its open d shell is filled, which spin–orbit coupling, left out here, can change. In our tests on four salts of Fe with nearly degenerate d orbitals, the splittings were mostly 1.6 to 3 times too large.", "The remaining notes are on the crystal's structure and ground state.", "Without a U, r²SCAN can turn an insulating oxide or halide with moments into a metal.", "The magnetic orders were compared without spin–orbit coupling, which is strong on Ir, and can change which is lowest.", "r²SCAN can give a metal moments that are too large, or that the real one lacks, and can choose the wrong order."], "caution": "The crystal's structure or ground state is in some doubt; see the notes after the results.", "values": {"sites": {"Ir": {"isomer_shift_mm_per_s": -1.21, "quadrupole_splitting_mm_per_s": 1.32, "Vzz_1e21_V_per_m2": 8.58, "asymmetry": 0, "Vzz_axis": "along c", "contact_hyperfine_field_T": null}}}, "structure": {"cell": {"a": 5.583, "c": 12.789}, "sites": [["Ca", "6a", 0, 0, 0.25], ["Ir", "6b", 0, 0, 0], ["O", "18e", 0.4029, 0, 0.25]], "relaxed_in": "r²SCAN", "starting_structure": "a calculated one from the Open Quantum Materials Database"}, "ground_state": {"method": "r²SCAN", "program": "dft", "energy_above_hull_meV_per_atom": 81, "magnetic_order": "ferromagnetic"}, "notes_on_the_results": {"notes": ["The parameters are for atoms at rest. Velocities are for the γ ray of 73 keV. The splitting has the sign of eQVzz, for the ground level's tabulated quadrupole moment Q of +751 mb (Stone, IAEA, INDC(NDS)-0833, 2021).", "At Ir the calculation gives a contact hyperfine field of −28.9 T, counted as positive along the crystal's net spin moment.", "By Löwdin's projections in the DFT code, Ir's d orbitals hold 7.04 electrons, and dxy + dx²−y² − (dxz + dyz)/2 − dz² is −0.03, with z along the axis of Vzz. These counts move charge from anions to cations, so they compare only between sites with like neighbours, and to about 0.03 electron. A positive imbalance makes Vzz more positive, but uneven p orbitals, which aren't counted, often outweigh it.", "The isomer shift is against Ir metal, from the density at the nucleus by a straight line that is fitted to the measured shifts of 7 sites. So few sites make the known error itself unsure, and five of them are complex ions, which we calculated in salts of our own choice.", "The remaining notes are on the crystal's structure and ground state.", "The crystal lies 81 meV per atom above another structure of this formula, a measured one (COD 9010357) in space group Cmcm.", "The Ir ions lie on a symmetry axis and, by a rough count from the net moment, may have their d level partly filled, and no run started from a Jahn–Teller distortion that alternates from ion to ion. So r²SCAN could have missed a gap that needs such a distortion, or an order of the orbitals or charges.", "Spin–orbit coupling takes the ground state's density of states at the Fermi level from 0.32 to 0.24 per eV per atom."]}, "run_times": {"this_property": ["r²SCAN single point with electric field gradients (10 atoms, 15×15×15 k-mesh, spin-polarised): 23 s on 16 vCPUs (Intel Xeon).", "r²SCAN single point with electric field gradients on a coarser k-mesh as a check (10 atoms, 12×12×12 k-mesh, spin-polarised): 48 s on 4 vCPUs (Intel Xeon).", "r²SCAN single point (10 atoms, 1,024 k-points, spin-polarised): 18 s on 16 vCPUs (AMD EPYC).", "Together these used 14 vCPU-minutes."]}}